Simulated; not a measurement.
{"formula": "Hf2Nb3Si4", "space_group": "P2_1/c", "property": "relaxed structure and formation energy", "method": {"name": "r²SCAN", "program": "dft", "known_error": "On alloys and other crystals with few anions or none in our tests, it missed measured formation enthalpies by 0.05 eV per atom and volumes by 1.5% on average. Its competing phases and elements may have used any of our builds. Put on one zero, their energies agreed within 0.13 meV per atom in nine of ten, but about one magnetic run in fifty ended in another state."}, "notes": ["A learned potential took the relaxation's first steps, and DFT finished it. No distortion of lower symmetry was looked for, except any that an order of spins or orbitals brings, so the crystal may be unstable against one.", "The values with spin–orbit coupling rest on a further run, with no atom moved. All the others leave it out.", "The hull is built from a list of measured and predicted phases of these elements, in the same method. Most of those were relaxed by a learned potential and then loosely by DFT, which in a few left the potential's cell as it was.", "In our tests the cohesive energies of 22 transition metals missed by 0.4 eV per atom on average, and a compound carries its elements' errors in proportion.", "The states at the Fermi level are averaged over about 0.1 eV.", "A label such as Nb1 counts that element's sites, in the structure's order.", "The formation energy is relative to hcp Hf, bcc Nb and diamond Si.", "Our list of phases has no other structure of this formula, so none was compared."], "structure": {"cell": {"a": 6.845, "b": 6.843, "c": 6.683, "beta": 109.33}, "sites": [["Hf", "4e", 0.3111, 0.1712, 0.4377], ["Nb", "2a", 0, 0, 0], ["Nb", "4e", 0.2496, 0.6781, 0.2539], ["Si", "4e", 0.0108, 0.1259, 0.6291], ["Si", "4e", 0.4243, 0.5333, 0.6443]], "relaxed_in": "r²SCAN", "before_relaxation": {"source": "a calculated one from the Alexandria database", "space_group": "P2_1/c", "cell": {"a": 6.873, "b": 6.87, "c": 6.707, "beta": 109.33}, "sites": [["Hf", "4e", 0.3115, 0.1706, 0.4383], ["Nb", "2a", 0, 0, 0], ["Nb", "4e", 0.2502, 0.6774, 0.2541], ["Si", "4e", 0.0113, 0.1267, 0.6297], ["Si", "4e", 0.4236, 0.5331, 0.6445]]}}, "values": {"formation_energy_eV_per_atom": -0.863, "energy_above_hull_meV_per_atom": 0, "cohesive_energy_eV_per_atom": 6.5, "band_gap_eV": 0.0, "states_at_fermi_level_per_eV_per_atom": 0.32, "unenhanced_sommerfeld_coefficient_mJ_per_K2_per_mol_of_atoms": 0.75, "density_g_per_cm3": 8.41, "volume_Å3_per_atom": 16.41, "magnetic_order": "none", "formation_energy_with_spin_orbit_eV_per_atom": -0.863, "band_gap_with_spin_orbit_eV": 0.0, "states_at_fermi_level_with_spin_orbit_per_eV_per_atom": 0.32, "dimensions_of_bonding": 3, "is_polar": false, "nearest_neighbours_Å": {"Si–Si": 2.41, "Nb–Si": 2.54, "Hf–Si": 2.72}, "neighbours": {"Hf": "7 Si at 2.72 to 2.94 Å, 8 Nb at 3.20 to 3.66 Å and 3 Hf (1 at 3.38 and 2 at 3.51 Å)", "Nb1": "6 Si (2 at 2.65, 2 at 2.69 and 2 at 2.75 Å), 4 Nb (2 at 2.95 and 2 at 2.99 Å) and 4 Hf at 3.22 Å", "Nb2": "6 Si at 2.54 to 2.67 Å, 4 Nb (1 at 2.95, 1 at 2.99 and 2 at 3.48 Å) and 6 Hf at 3.20 to 3.66 Å", "Si1": "1 Si at 2.41 Å, 5 Nb at 2.55 to 2.69 Å and 3 Hf (1 at 2.76, 1 at 2.77 and 1 at 2.92 Å)", "Si2": "1 Si at 2.51 Å, 4 Nb at 2.54 to 2.75 Å and 4 Hf at 2.72 to 2.94 Å"}, "lowest_mixture_of_other_formulas": [{"formula": "Nb5Si3", "space_group": "I4/mcm", "share_of_atoms": 0.508, "formation_energy_eV_per_atom": -0.738, "structure_is_from": "the Materials Project"}, {"formula": "HfSi", "space_group": "Pnma", "share_of_atoms": 0.444, "formation_energy_eV_per_atom": -0.857, "structure_is_from": "the Materials Project"}, {"formula": "NbSi2", "space_group": "P6_422", "share_of_atoms": 0.048, "formation_energy_eV_per_atom": -0.535, "structure_is_from": "the Materials Project"}], "energy_above_that_mixture_meV_per_atom": -82}, "notes_on_the_results": {"notes": ["The relaxed crystal is itself among the listed phases, one from Alexandria.", "No lower state came from starting with parallel spins."]}, "run_times": {"relaxation_and_ground_state": ["The learned potential PET-MAD, first guess at the structure, which DFT may not use (18 atoms): 11 s on 4 vCPUs (Intel Xeon).", "r²SCAN single point, 5 runs (18 atoms): from 25 s (120 k-points, spin-polarised, light settings) to 72 s (336 k-points) on 4 vCPUs, summing to 3.3 min.", "r²SCAN relaxation (18 atoms, 150 k-points, 5 steps): 4 s on one H100 GPU.", "r²SCAN single point with band energies (18 atoms, 150 k-points, bands at 243 k-points): 47 s on 4 vCPUs (AMD EPYC 9R45).", "r²SCAN single point with density of states (18 atoms, 72 k-points, 576-point k-mesh for the density of states): 49 s on 4 vCPUs (Intel Xeon 6975P-C).", "r²SCAN+SOC single point with density of states (18 atoms, 72 k-points, 576-point k-mesh for the density of states): 66 s on 16 vCPUs (Intel Xeon).", "Together these used 38 vCPU-minutes and 4 s of an H100."]}}